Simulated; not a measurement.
{"step": "IrCl3* → IrCl2* + Cl*", "covered_by": "Si*, 12 in the cell, or 7.6 a nm²", "face": "IrSi(011)", "about": "Part of a network of reactions for the thermal atomic layer deposition of IrSi on itself. The slab was cut from the crystal at rev-vdW-DF2's lattice (a = 5.556, b = 3.295, c = 6.265 Å), and is 7.4 Å thick, with its lowest 50% of atoms held and Si outermost. In rev-vdW-DF2 it had the lowest surface energy, by only 1 to 3%, of 38 endings of 9 low-index faces that aren't polar, each in its smallest cell, at chemical potentials midway between those of the film's equilibria with its two neighbouring solids. In rev-vdW-DF2's tests of this slab with Cl, CO and an adatom, a finer k-mesh than the energies' moved an energy of adsorption by up to 0.03 eV (1.6%), and more held layers by 0.07 eV (4.1%), where the percentages are of those energies' mean size.", "method": "Plane-wave PAW DFT in our DFT code. rev-vdW-DF2 made the structures and vibrations, from starts that learned potentials proposed, and r²SCAN+rVV10, optB88-vdW and RPBE are single points on those structures. optB88-vdW is close kin to rev-vdW-DF2, so their agreement shows little. RPBE has no dispersion, so it binds large fragments too weakly, to the slab and to each other. A star marks what is adsorbed. Energies are electronic, with no zero-point energy unless they say so. PET-MAD ran with D3 dispersion. The slab is Ir48Si48, with its lowest 48 atoms held, in a cell of 1.57 nm² by 25 Å, with a dipole correction. Its k-mesh is 2×2 shifted for structures and 2×2 shifted for energies, which are extrapolated from a Gaussian smearing of 0.2 eV. Each energy had a search for lower electronic states. rev-vdW-DF2's also tested for a magnet, and the other methods have spin only where it found one. In a bond or a structure the slab's atoms are marked (s) and the layer's (l), and z is from the slab's highest atom under the layer alone. Atoms count as bonded within 1.22 times the sum of their covalent radii plus 0.1 Å, and hollows of different stacking aren't told apart. Wavenumbers are with the slab held still, so by the reduced mass the stretch of a bond to one of its atoms is too low, by up to about half where that atom is much the lighter. The layer is held still too, so the stretch of a heavy atom's bond to one of its light atoms can be several times too low. The layer serves as the surface. Its atoms stay near their places in the lowest arrangement found in which all touch the slab, and none of the slab's moves by over about 1.8 Å. Each energy is taken against that layer alone. Whatever the equation names is added to the whole layer. Whether such a layer would form, or last at a process's temperature, isn't tested here. Each reactant and product is at its lowest found, in a cell of its own with the whole layer.", "the_layer_alone_in_rev-vdW-DF2": {"copies_by_their_bonds": {"Si to 2 Ir and 1 Si": 8, "Si to 2 Ir": 4}, "contacts_of_bonding_length_between_copies": {"Si–Si": 12}}, "search": "The learned potential PET-MAD began 18 scans and 40 guesses with the bonds half made, and refined the lowest. DFT tried 2 of its lowest paths, and a lower one may exist. Moves between sites are taken to be faster than the step.", "known_errors": ["Against 15 barriers of small molecules on Ru, Rh, Ir and NiAl, derived from measurements (three are those of functionals that match molecular beams, one of them RPBE), the mean absolute error was 0.41 eV (46% of the mean size) in rev-vdW-DF2, 0.50 (55%) in r²SCAN+rVV10, 0.35 (39%) in optB88-vdW and 0.16 (18%) in RPBE. On average rev-vdW-DF2 put the 7 from the gas 0.56 eV (77%) too low, the 5 splittings on the surface 0.29 eV (31%) too low and the 3 recombinations 0.28 eV (22%) too high. In rev-vdW-DF2, 29 differences between them of over 0.2 eV (0.87 on average) were 58% off, and 86% had the right sign. So rev-vdW-DF2 missed our pass mark (0.2 eV and 25%, with differences under 50% off and 85% right in sign). RPBE met it. Trends between faces are barely tested. No measured case had a halogen, a precursor or a large ligand, or was on Mo or a silicide.", "In all 26 whole reactions that were checked against tabulated enthalpies (of metal halides, carbonyls and RuO₄), all four methods put the way from the gaseous precursor to the film too far uphill, by a mean 1.6 to 1.9 eV a molecule (47% to 57% of the mean size). Their spread doesn't show this error, and how it's shared among the steps is unknown.", "That check is of clean faces. Among spectators only two values were checked, water's binding among O on Ru and CO's barrier to burning among O on Rh (with 0.44 of a layer, against the measured 0.5), and the mean absolute error was 0.18 eV (20% of the mean size) in rev-vdW-DF2, 0.33 (37%) in r²SCAN+rVV10, 0.18 (21%) in optB88-vdW and 0.27 (30%) in RPBE. These are too few for a pass.", "A lower arrangement may exist. A fragment that is no step's reactant has seldom had such a start.", "Of 161 random states and tops on covered faces, a search twice as long from another seed found one lower by over 0.1 eV for 29 (18%), by 1.12 eV at most, and only a higher one for 25. It found one for 1 of the 2 that had none.", "In 14 random cases with no spin in the narrower cells, VASP's r²SCAN+rVV10 gave the saddles' heights over their two ends within 0.008 eV of this program's on average (1.0% of their mean size), and 0.04 eV at worst."], "outcome": "On the lowest proposed path DFT found no saddle, and its start relaxed straight to the products. The top is no stationary point: DFT relaxed it with its reacting coordinates held where PET-MAD's path was highest, and with springs on any other bond within the adsorbate that was about to part.", "top_above_the_reactants_eV": {"covered": {"r²SCAN+rVV10": 0.12, "optB88-vdW": 0.04, "RPBE": -0.15}}, "top_above_the_free_molecule_eV": {"covered": {"rev-vdW-DF2": -6.32, "r²SCAN+rVV10": -6.64, "optB88-vdW": -6.36, "RPBE": -4.99, "range": "1.65 eV, 27% of their mean size (0.32 eV without RPBE)", "signs": "agree"}}, "rates": {"about": "By transition-state theory, at kT/h over the highest in free energy of the top and the two sides, with no tunnelling, diffusion or count of equivalent paths. Where two fragments meet, a constant is per site, and is to be multiplied by both coverages. The adsorbate's atoms vibrate harmonically on a rigid slab, with imaginary modes and those under 50 cm⁻¹ raised to that, which understates the entropy of what is loosely bound. They leave out the layer's own vibrations and the entropy of its arrangements. The products apart have no energy here, so no rise to them is counted.", "°C": [200, 300, 400], "forward": {"rev-vdW-DF2_zero_point_change_to_the_top_eV": -0.02, "rev-vdW-DF2_prefactor_over_the_top_at_300_°C_per_s": "8.4e+12", "log10_rate_constant_per_s": {"rev-vdW-DF2": [12.4, 12.5, 12.6], "r²SCAN+rVV10": [11.8, 12.0, 12.2], "optB88-vdW": [12.6, 12.7, 12.7], "RPBE": [13.0, 13.1, 13.1], "range": [1.2, 1.1, 0.9], "range_without_RPBE": [0.8, 0.7, 0.5]}}, "from_the_gas": {"about": "Of an ideal gas that is trapped at every collision, and then either leaves or takes this step, on 15 sites a nm².", "collisions_per_site_and_s_at_10_Pa": [4700.0, 4200.0, 3900.0], "log10_chance_per_collision": {"rev-vdW-DF2": [0.0, 0.0, 0.0], "r²SCAN+rVV10": [0.0, 0.0, 0.0], "optB88-vdW": [0.0, 0.0, 0.0], "RPBE": [0.0, 0.0, 0.0], "range": [0.0, 0.0, 0.0], "range_without_RPBE": [0.0, 0.0, 0.0]}}}, "in_rev-vdW-DF2": {"apart": {"IrCl3*": "Ir to 2 Si; Cl to 1 Si (×2)", "Cl*": "Cl to 1 Si"}, "along_the_path": {"top": {"eV_against_the_top_on_the_structures_mesh": 0.0, "parting_Ir1–Cl2_Å": 3.55, "bonded": "Ir to 3 Si; Cl to 1 Si (×2)"}, "after": {"eV_against_the_top_on_the_structures_mesh": -0.03, "parting_Ir1–Cl2_Å": 4.01, "bonded": "Ir to 3 Si; Cl to 1 Si (×2)"}}, "at_the_top": {"bonds_to_the_slab_Å": {"Ir1–Si(l)": [2.31, 2.4], "Ir1–Si(s)": [2.51], "Cl2–Si(l)": [2.12], "Cl3–Si(l)": [2.39]}, "own_bonds_Å": {"Ir1–Cl3": 2.36, "Ir1–Cl4": 2.26}, "bader_charge_e": -2.32, "bader_charges_e": {"Ir1": -0.68, "Cl2": -0.72, "Cl3": -0.48, "Cl4": -0.43}, "work_function_eV": {"the_layer_alone": 4.72, "with_it": 4.97}, "wavenumbers_cm-1": "49 59 67 78 93 100 121 136 142 276 305 339", "structure_Å": "Ir1 0.00 0.00 2.20; Cl2 -1.10 -3.04 3.68; Cl3 -2.22 0.49 2.86; Cl4 2.06 -0.59 2.91; Si(s) 0.97 -0.63 -0.02; Si(l) 0.14 1.93 0.94; Si(l) -1.84 -0.91 0.96; Si(l) -1.75 -3.23 1.68"}}, "notes": ["On the clean face's lowest proposed path DFT found no saddle, as it only falls towards the products, so there is no top to compare.", "Where a top lies below the reactants or the products, the barrier is only the rise to the higher of those."], "doubts": ["Some of these results are doubtful; see the notes after them."], "notes_on_the_results": {"doubts": ["In rev-vdW-DF2 1 of 5 starts of IrCl3* didn't stay as they were. The lowest of those became IrCl2* + Cl*, 0.02 eV above the given state, which may be short-lived.", "On PET-MAD 60 of 112 starts of IrCl3* broke up, so it may split as it lands. Its state is only the lowest that stayed whole.", "Cl* moves an atom of the slab or the layer by 0.82 Å, so it doesn't simply lie on the face as that was cut.", "Another path has a saddle in rev-vdW-DF2, at +0.30 eV from this top."]}, "run_times": ["a search for a fragment's layers with the learned potential PET-MAD (132 atoms): 5,184 s on 16 vCPUs (AMD EPYC).", "anneals by molecular dynamics, and relaxations with a learned potential, and not DFT (108 atoms): 85 s on one shared H100.", "relaxations with a learned potential, and not DFT (108 atoms): 2 s on one shared H100.", "rev-vdW-DF2 relaxation of a slab in our DFT code, 5 runs (108 atoms): 113 to 162 s each on 16 vCPUs (AMD EPYC, Intel Xeon).", "rev-vdW-DF2 single point on a slab in our DFT code, with a search for lower electronic states, 4 runs (108 to 112 atoms): 108 to 373 s each on 16 vCPUs (AMD EPYC, Intel Xeon).", "a search for a fragment's poses with the learned potential PET-MAD (112 atoms): 1,517 s on 16 vCPUs (Intel Xeon).", "a search for a step's saddles with the learned potential PET-MAD (112 atoms): 695 s on 16 vCPUs (AMD EPYC).", "rev-vdW-DF2 search for a saddle and its ends in our DFT code, with the learned potential PET-MAD choosing the steps (112 atoms): 1,341 s on 16 vCPUs (Intel Xeon).", "r²SCAN+rVV10 single point on a slab in our DFT code, with a search for lower electronic states, 2 runs (108 to 112 atoms): 137 to 165 s each on 16 vCPUs (AMD EPYC).", "optB88-vdW single point on a slab in our DFT code, with a search for lower electronic states, 2 runs (108 to 112 atoms): 44 to 88 s each on 16 vCPUs (AMD EPYC, Intel Xeon).", "RPBE single point on a slab in our DFT code, with a search for lower electronic states, 2 runs (108 to 112 atoms): 42 to 56 s each on 16 vCPUs (AMD EPYC, Intel Xeon).", "rev-vdW-DF2 force constants of an adsorbate by finite differences in our DFT code (112 atoms): 586 s on 16 vCPUs (Intel Xeon)."]}